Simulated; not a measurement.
{"series": "β-Hydride elimination from X in GaCl2X, in the gas", "what_changes": "the ligand X", "about": "These values are gathered from the members' own records, and the series may have further members that aren't given here. A pair of members is compared in the methods that have both. The methods disagree on it if two put it in opposite orders, each by more than any stated margin, and it's otherwise too close to tell if one is within that margin. Signs are counted likewise. A percentage is null where the mean size is within the margin. Agreement between methods doesn't show that they're right.", "quantities": [{"quantity": "the reaction's enthalpy at 298 K, in kJ/mol", "methods_and_checks": ["Single points, in Gaussian bases, on PBE0-D3(BJ) structures, with shared vibrational and spin–orbit terms. CCSD(T) is in a triple-zeta basis, with MP2's correction to quadruple zeta. A member may never have been made. The check that follows covers only the members that are marked as within it. On 16 measured enthalpies of reductive elimination (of H2, CH4, SiH4 or a halogen, mostly from groups 13 and 14), ωB97M-V is off by a mean of 11 kJ/mol (3.7%), and passes the marks that were set beforehand."], "members": [{"member": "GaEtCl2 (X = Et)", "ωB97M-V": 124.8, "PBE0-D3(BJ)": 139.9, "r²SCAN-D4": 131.8, "ωB97M(2)": 127.6, "CCSD(T)": 124.3}, {"member": "Ga(nPr)Cl2 (X = nPr, propyl)", "ωB97M-V": 116.6, "PBE0-D3(BJ)": 128.9, "r²SCAN-D4": 120.3, "ωB97M(2)": 119.6, "CCSD(T)": 117.8}, {"member": "Ga(iPr)Cl2 (X = iPr, isopropyl)", "ωB97M-V": 108.8, "PBE0-D3(BJ)": 121.5, "r²SCAN-D4": 113.5, "ωB97M(2)": 112.3, "CCSD(T)": 110.7}, {"member": "Ga(nBu)Cl2 (X = nBu, butyl)", "ωB97M-V": 120.9, "PBE0-D3(BJ)": 132.7, "r²SCAN-D4": 124.4, "ωB97M(2)": 123.0, "CCSD(T)": 121.2}, {"member": "Ga(iBu)Cl2 (X = iBu, isobutyl)", "ωB97M-V": 108.8, "PBE0-D3(BJ)": 118.8, "r²SCAN-D4": 109.5, "ωB97M(2)": 111.8, "CCSD(T)": 110.9}, {"member": "Ga(tBu)Cl2 (X = tBu, tert-butyl)", "ωB97M-V": 98.9, "PBE0-D3(BJ)": 109.4, "r²SCAN-D4": 102.0, "ωB97M(2)": 103.1, "CCSD(T)": 102.9}, {"member": "Ga(vinyl)Cl2 (X = vinyl, vinyl)", "ωB97M-V": 176.6, "PBE0-D3(BJ)": 197.0, "r²SCAN-D4": 188.3, "ωB97M(2)": 174.9, "CCSD(T)": 174.3}, {"member": "GaCl2(NHMe) (X = NHMe, methylamido)", "ωB97M-V": 139.9, "PBE0-D3(BJ)": 153.2, "r²SCAN-D4": 147.8, "ωB97M(2)": 145.1, "CCSD(T)": 142.6}, {"member": "GaCl2(NHEt) (X = NHEt, ethylamido)", "ωB97M-V": 121.5, "PBE0-D3(BJ)": 132.4, "r²SCAN-D4": 126.1, "ωB97M(2)": 127.6, "CCSD(T)": 127.6}, {"member": "GaCl2(NHiPr) (X = NHiPr, isopropylamido)", "ωB97M-V": 112.2, "PBE0-D3(BJ)": 120.8, "r²SCAN-D4": 114.3, "ωB97M(2)": 119.2, "CCSD(T)": 120.3}, {"member": "GaCl2(NMe2) (X = NMe2, dimethylamido)", "ωB97M-V": 128.2, "PBE0-D3(BJ)": 139.6, "r²SCAN-D4": 133.6, "ωB97M(2)": 134.4, "CCSD(T)": 133.0}, {"member": "GaCl2(NEtMe) (X = NEtMe, ethylmethylamido)", "ωB97M-V": 108.4, "PBE0-D3(BJ)": 117.3, "r²SCAN-D4": 110.4, "ωB97M(2)": 115.2, "CCSD(T)": 116.0}, {"member": "GaCl2(NEt2) (X = NEt2, diethylamido)", "ωB97M-V": 107.8, "PBE0-D3(BJ)": 116.8, "r²SCAN-D4": 109.5, "ωB97M(2)": 114.4, "CCSD(T)": 115.9}, {"member": "GaCl2(NiPr2) (X = NiPr2, diisopropylamido)", "ωB97M-V": 104.4, "PBE0-D3(BJ)": 110.6, "r²SCAN-D4": 102.4, "ωB97M(2)": 110.6, "CCSD(T)": 112.5}, {"member": "GaCl2(OMe) (X = OMe, methoxo)", "ωB97M-V": 122.5, "PBE0-D3(BJ)": 132.3, "r²SCAN-D4": 132.6, "ωB97M(2)": 127.1, "CCSD(T)": 127.0}, {"member": "GaCl2(OiPr) (X = OiPr, isopropoxo)", "ωB97M-V": 88.3, "PBE0-D3(BJ)": 93.1, "r²SCAN-D4": 92.2, "ωB97M(2)": 95.8, "CCSD(T)": 99.1}, {"member": "GaCl2(O2CH) (X = O2CH, formato)", "ωB97M-V": 73.8, "PBE0-D3(BJ)": 73.3, "r²SCAN-D4": 72.6, "ωB97M(2)": 74.6, "CCSD(T)": 78.4}], "agreement": {"margin": 4.0, "all methods": {"on_each_member's_sign": {"agree": 17, "disagree": 0}, "on_each_pair's_order": {"agree": 104, "disagree": 2, "too_close_to_tell": 30}}, "PBE0-D3(BJ) against ωB97M-V": {"on_each_member's_sign": {"agree": 17, "disagree": 0}, "on_each_pair's_order": {"agree": 113, "disagree": 0, "too_close_to_tell": 23}, "mean_difference": 10.3, "mean_absolute_difference_as_percent_of_the_mean_size": 9.0, "mean_absolute_difference_in_changes_between_members_as_percent_of_their_mean_size": 20.6}, "r²SCAN-D4 against ωB97M-V": {"on_each_member's_sign": {"agree": 17, "disagree": 0}, "on_each_pair's_order": {"agree": 116, "disagree": 0, "too_close_to_tell": 20}, "mean_difference": 4.05, "mean_absolute_difference_as_percent_of_the_mean_size": 3.8, "mean_absolute_difference_in_changes_between_members_as_percent_of_their_mean_size": 17.8}, "ωB97M(2) against ωB97M-V": {"on_each_member's_sign": {"agree": 17, "disagree": 0}, "on_each_pair's_order": {"agree": 113, "disagree": 0, "too_close_to_tell": 23}, "mean_difference": 4.35, "mean_absolute_difference_as_percent_of_the_mean_size": 3.9, "mean_absolute_difference_in_changes_between_members_as_percent_of_their_mean_size": 12.1}, "CCSD(T) against ωB97M-V": {"on_each_member's_sign": {"agree": 17, "disagree": 0}, "on_each_pair's_order": {"agree": 109, "disagree": 0, "too_close_to_tell": 27}, "mean_difference": 4.24, "mean_absolute_difference_as_percent_of_the_mean_size": 4.0, "mean_absolute_difference_in_changes_between_members_as_percent_of_their_mean_size": 18.0}}}, {"quantity": "the saddle point's enthalpy over the separate reactants at 298 K, in kJ/mol", "methods_and_checks": ["Single points, in Gaussian bases, on PBE0-D3(BJ) structures, with shared vibrational and spin–orbit terms. CCSD(T) is in a triple-zeta basis, with MP2's correction to quadruple zeta. A member may never have been made. The check that follows covers only the members that are marked as within it. A check on 9 measured activation energies (of β-hydride elimination from alkyls of B, Al and Ga, and of the decay of SiH4, Si2H6 and GeH4) missed its marks, as only 5 gave a saddle in PBE0. With ωB97M-V added for such saddles, 9 of the same cases give one, and ωB97M-V is off by a mean of 10 kJ/mol (6.3%), and most on Si2H6, whose saddle lies under its products. Its changes between like molecules are 83% off, and too few are clear for a verdict."], "members": [{"member": "GaEtCl2 (X = Et)", "note": "It's within the check.", "ωB97M-V": 197.7, "PBE0-D3(BJ)": 194.1, "r²SCAN-D4": 185.0, "ωB97M(2)": 199.3, "CCSD(T)": 197.2}, {"member": "Ga(nPr)Cl2 (X = nPr, propyl)", "note": "It's within the check.", "ωB97M-V": 177.5, "PBE0-D3(BJ)": 173.5, "r²SCAN-D4": 163.3, "ωB97M(2)": 178.9, "CCSD(T)": 178.3}, {"member": "Ga(iPr)Cl2 (X = iPr, isopropyl)", "note": "It's within the check.", "ωB97M-V": 194.9, "PBE0-D3(BJ)": 190.4, "r²SCAN-D4": 182.1, "ωB97M(2)": 196.6, "CCSD(T)": 194.5}, {"member": "Ga(nBu)Cl2 (X = nBu, butyl)", "note": "It's within the check.", "ωB97M-V": 176.1, "PBE0-D3(BJ)": 171.7, "r²SCAN-D4": 162.1, "ωB97M(2)": 176.4, "CCSD(T)": 175.9}, {"member": "Ga(tBu)Cl2 (X = tBu, tert-butyl)", "note": "It's within the check.", "ωB97M-V": 196.9, "PBE0-D3(BJ)": 191.6, "r²SCAN-D4": 184.5, "ωB97M(2)": 198.9, "CCSD(T)": 196.8}, {"member": "Ga(vinyl)Cl2 (X = vinyl, vinyl)", "ωB97M-V": 251.4, "PBE0-D3(BJ)": 253.4, "r²SCAN-D4": 242.8, "ωB97M(2)": 253.6, "CCSD(T)": 252.9}, {"member": "GaCl2(NHMe) (X = NHMe, methylamido)", "ωB97M-V": 184.0, "PBE0-D3(BJ)": 180.0, "r²SCAN-D4": 169.5, "ωB97M(2)": 186.8, "CCSD(T)": 184.8}, {"member": "GaCl2(NHEt) (X = NHEt, ethylamido)", "ωB97M-V": 161.3, "PBE0-D3(BJ)": 156.1, "r²SCAN-D4": 145.3, "ωB97M(2)": 164.4, "CCSD(T)": 163.9}, {"member": "GaCl2(NHiPr) (X = NHiPr, isopropylamido)", "ωB97M-V": 144.7, "PBE0-D3(BJ)": 140.1, "r²SCAN-D4": 129.3, "ωB97M(2)": 148.0, "CCSD(T)": 148.3}, {"member": "GaCl2(NMe2) (X = NMe2, dimethylamido)", "ωB97M-V": 184.0, "PBE0-D3(BJ)": 180.5, "r²SCAN-D4": 170.1, "ωB97M(2)": 187.0, "CCSD(T)": 184.9}, {"member": "GaCl2(NEtMe) (X = NEtMe, ethylmethylamido)", "ωB97M-V": 162.1, "PBE0-D3(BJ)": 158.8, "r²SCAN-D4": 148.2, "ωB97M(2)": 165.3, "CCSD(T)": 164.7}, {"member": "GaCl2(NEt2) (X = NEt2, diethylamido)", "ωB97M-V": 158.9, "PBE0-D3(BJ)": 155.7, "r²SCAN-D4": 144.6, "ωB97M(2)": 161.7, "CCSD(T)": 161.3}, {"member": "GaCl2(NiPr2) (X = NiPr2, diisopropylamido)", "ωB97M-V": 145.8, "PBE0-D3(BJ)": 141.2, "r²SCAN-D4": 130.5, "ωB97M(2)": 148.1, "CCSD(T)": 148.4}, {"member": "GaCl2(OMe) (X = OMe, methoxo)", "ωB97M-V": 159.3, "PBE0-D3(BJ)": 157.3, "r²SCAN-D4": 149.2, "ωB97M(2)": 163.7, "CCSD(T)": 163.5}, {"member": "GaCl2(OiPr) (X = OiPr, isopropoxo)", "ωB97M-V": 115.7, "PBE0-D3(BJ)": 111.0, "r²SCAN-D4": 102.4, "ωB97M(2)": 120.7, "CCSD(T)": 122.0}, {"member": "GaCl2(O2CH) (X = O2CH, formato)", "ωB97M-V": 163.8, "PBE0-D3(BJ)": 150.8, "r²SCAN-D4": 142.5, "ωB97M(2)": 165.7, "CCSD(T)": 167.5}], "agreement": {"margin": 4.0, "all methods": {"on_each_member's_sign": {"agree": 16, "disagree": 0}, "on_each_pair's_order": {"agree": 104, "disagree": 2, "too_close_to_tell": 14}}, "PBE0-D3(BJ) against ωB97M-V": {"on_each_member's_sign": {"agree": 16, "disagree": 0}, "on_each_pair's_order": {"agree": 104, "disagree": 2, "too_close_to_tell": 14}, "mean_difference": -4.24, "mean_absolute_difference_as_percent_of_the_mean_size": 2.6, "mean_absolute_difference_in_changes_between_members_as_percent_of_their_mean_size": 8.0}, "r²SCAN-D4 against ωB97M-V": {"on_each_member's_sign": {"agree": 16, "disagree": 0}, "on_each_pair's_order": {"agree": 104, "disagree": 1, "too_close_to_tell": 15}, "mean_difference": -13.9, "mean_absolute_difference_as_percent_of_the_mean_size": 8.0, "mean_absolute_difference_in_changes_between_members_as_percent_of_their_mean_size": 8.6}, "ωB97M(2) against ωB97M-V": {"on_each_member's_sign": {"agree": 16, "disagree": 0}, "on_each_pair's_order": {"agree": 104, "disagree": 0, "too_close_to_tell": 16}, "mean_difference": 2.56, "mean_absolute_difference_as_percent_of_the_mean_size": 1.5, "mean_absolute_difference_in_changes_between_members_as_percent_of_their_mean_size": 4.0}, "CCSD(T) against ωB97M-V": {"on_each_member's_sign": {"agree": 16, "disagree": 0}, "on_each_pair's_order": {"agree": 105, "disagree": 0, "too_close_to_tell": 15}, "mean_difference": 1.93, "mean_absolute_difference_as_percent_of_the_mean_size": 1.2, "mean_absolute_difference_in_changes_between_members_as_percent_of_their_mean_size": 6.7}}}]}